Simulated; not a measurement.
{"material": "amorphous La₂Sn₂O₇ on 4H-SiC", "family": "amorphous insulators on GaN and silicon carbide", "design": {"channel": "4H-SiC", "host": "La", "guest": "Sn", "share": 0.5, "nitrogen": 0}, "what": "one cell of amorphous La₂Sn₂O₇", "formula": "La18Sn18O63", "method": "Quenched from the melt with the learned potential PET-MAD, which also gave the vibrations, and relaxed with its cell in r²SCAN (our DFT code). The gap with vibrations is from one snapshot, so its difference from the gap at rest is noisy. A gap is at Γ. It passes over one filled level for every 20 anions, and up to as many empty ones that are spread over fewer than ten atoms. The optical permittivity is from r²SCAN in VASP.", "check_against_measurements": {"summary": "Barriers for holes were compared with 18 photoemission values from three groups, mostly of simple oxides on GaN. A change of insulator within one group's values was 0.63 eV off, against 1.03 eV for predicting no change, but among the metal oxides alone it was hardly better than predicting no change. Barriers for electrons failed the same check (1.6 eV off, no better than no change), and oxynitrides, the interface's own dipole and the other properties are unchecked.", "properties": {"barrier for holes": {"bar": "missed, with an error in a change of 0.63 eV, where 0.5 was allowed and predicting no change gives 1.03", "least_change_taken_as_resolved": "0.65 eV"}}, "failed": {"barrier for electrons": "an error in a change of 1.63 eV, against a bar of 0.50 and 1.60 for predicting no change"}}, "known_limit": "Against 12 measured cases on GaN and SiC, ten of this method's conduction edges were within about 0.8 eV, as often high as low. MgO's was about 3 eV too low, and that of an oxide of Al and Ti 1.5 eV too high. So a change in the barrier for electrons between insulators was no better than predicting none.", "caveats": ["By our own rule, a cell is partly crystallised if its cations' strongest Bragg peak is over half a perfect crystal's. Glassy ones have 0.15 to 0.4 of it, and some lie between.", "The hybrid's gaps of these glasses can miss those of real films by about 2 eV either way. Silica's is 9.9 eV against a measured 8.9 (Afanas'ev and Stesmans, 2000), and MgO's barriers on GaN are 2.3 eV for holes and 0.1 for electrons, against a measured 1.2 and 2.8 (Supardan and colleagues, 2019)."], "quench_ps": 14.1, "partly_crystallised": false, "density_g_cm3": 6.303, "optical_permittivity_zz": 4.018, "gap_ev": {"r2scan": 2.841, "hse06": 3.811, "dielectric_dependent_pbe0": 4.539, "dielectric_dependent_pbe0_with_vibrations": 4.488}, "cations": {"La": {"anions_around": 7.333, "median_bond_angstrom": 2.529}, "Sn": {"anions_around": 5.556, "median_bond_angstrom": 2.058}}, "largest_force_left_ev_angstrom": 0.266, "structure_from_learned_potential": {"lattice_angstrom": [[11.404, 0.0, 0.0], [0.0, 11.404, 0.0], [0.0, 0.0, 11.404]], "sites_fractional": [["La", 0.4029, 0.895, 0.5962], ["O", 0.4445, 0.7262, 0.9776], ["O", 0.6009, 0.8726, 0.6252], ["Sn", 0.0315, 0.6367, 0.1907], ["La", 0.9063, 0.0577, 0.273], ["Sn", 0.7377, 0.2512, 0.3829], ["Sn", 0.5335, 0.2739, 0.5737], ["La", 0.9666, 0.2803, 0.5441], ["O", 0.6917, 0.1411, 0.255], ["O", 0.1909, 0.8954, 0.7242], ["O", 0.3624, 0.3385, 0.5615], ["Sn", 0.3581, 0.7155, 0.3529], ["O", 0.9273, 0.4081, 0.9728], ["O", 0.6482, 0.0317, 0.0492], ["O", 0.1706, 0.0931, 0.8945], ["Sn", 0.3092, 0.2098, 0.4225], ["Sn", 0.4007, 0.5284, 0.629], ["O", 0.683, 0.4197, 0.3631], ["La", 0.4819, 0.0181, 0.199], ["Sn", 0.0196, 0.4557, 0.8136], ["O", 0.7401, 0.367, 0.127], ["O", 0.1008, 0.0121, 0.1555], ["O", 0.0376, 0.1492, 0.6891], ["O", 0.3694, 0.0212, 0.0194], ["Sn", 0.923, 0.3396, 0.1399], ["La", 0.9708, 0.1784, 0.8749], ["O", 0.3123, 0.0883, 0.5621], ["O", 0.5793, 0.5294, 0.0647], ["Sn", 0.6903, 0.2062, 0.0789], ["La", 0.1131, 0.0066, 0.5739], ["La", 0.2427, 0.2626, 0.7234], ["O", 0.8658, 0.9115, 0.1392], ["O", 0.9418, 0.6811, 0.344], ["O", 0.6902, 0.6393, 0.2575], ["La", 0.7334, 0.0115, 0.6202], ["La", 0.7882, 0.5617, 0.9953], ["O", 0.4979, 0.777, 0.4387], ["La", 0.5297, 0.0872, 0.8709], ["O", 0.4189, 0.9216, 0.8029], ["O", 0.9068, 0.4754, 0.4873], ["La", 0.1119, 0.5579, 0.5071], ["O", 0.1391, 0.2166, 0.4651], ["O", 0.0999, 0.3069, 0.1498], ["O", 0.6504, 0.556, 0.828], ["O", 0.1071, 0.4147, 0.6494], ["Sn", 0.7689, 0.914, 0.9928], ["Sn", 0.1934, 0.925, 0.287], ["O", 0.9371, 0.9359, 0.9194], ["O", 0.5537, 0.4397, 0.6399], ["O", 0.5856, 0.8389, 0.2161], ["O", 0.2984, 0.0755, 0.3012], ["O", 0.4212, 0.6892, 0.691], ["Sn", 0.8119, 0.5469, 0.3565], ["O", 0.5113, 0.2311, 0.1103], ["O", 0.9062, 0.5092, 0.2034], ["Sn", 0.5479, 0.6961, 0.1154], ["La", 0.5142, 0.4044, 0.9043], ["O", 0.8744, 0.1741, 0.0749], ["O", 0.6884, 0.7562, 0.0013], ["O", 0.704, 0.9447, 0.8311], ["O", 0.0244, 0.7153, 0.5787], ["O", 0.6583, 0.2513, 0.9083], ["O", 0.122, 0.321, 0.8771], ["O", 0.3266, 0.5819, 0.4776], ["O", 0.3477, 0.4662, 0.7834], ["O", 0.1405, 0.5534, 0.0776], ["Sn", 0.9165, 0.8045, 0.473], ["O", 0.1239, 0.6, 0.8095], ["La", 0.011, 0.7694, 0.7796], ["La", 0.576, 0.7583, 0.8068], ["O", 0.3202, 0.3376, 0.2918], ["La", 0.2763, 0.611, 0.9368], ["O", 0.5014, 0.2206, 0.4076], ["La", 0.268, 0.2046, 0.0402], ["O", 0.8393, 0.1215, 0.4632], ["O", 0.5514, 0.1318, 0.6691], ["O", 0.0332, 0.9318, 0.3905], ["Sn", 0.2152, 0.4355, 0.1883], ["O", 0.3463, 0.8502, 0.2314], ["O", 0.149, 0.5505, 0.3038], ["Sn", 0.0298, 0.8735, 0.0632], ["O", 0.8936, 0.3487, 0.738], ["O", 0.1652, 0.8188, 0.954], ["O", 0.9137, 0.9068, 0.6207], ["O", 0.3864, 0.2366, 0.8708], ["O", 0.1143, 0.789, 0.1994], ["O", 0.9003, 0.2788, 0.3081], ["O", 0.3403, 0.4197, 0.0619], ["La", 0.7604, 0.4943, 0.6616], ["O", 0.2457, 0.8268, 0.4376], ["O", 0.4288, 0.6117, 0.2319], ["La", 0.5173, 0.4076, 0.2274], ["O", 0.7571, 0.6711, 0.4871], ["O", 0.7116, 0.284, 0.5566], ["Sn", 0.2645, 0.9451, 0.8835], ["O", 0.7767, 0.896, 0.404], ["O", 0.9521, 0.7078, 0.0444], ["Sn", 0.6568, 0.7731, 0.3702], ["O", 0.8905, 0.5882, 0.7985]]}, "structure_after_r2scan": {"lattice_angstrom": [[11.218, -0.456, 0.077], [-0.456, 11.665, 0.367], [0.077, 0.367, 11.394]], "sites_fractional": [["La", 0.3992, 0.8772, 0.5989], ["O", 0.4481, 0.7263, 0.9849], ["O", 0.6047, 0.861, 0.6297], ["Sn", 0.0673, 0.6588, 0.2025], ["La", 0.9027, 0.0677, 0.2877], ["Sn", 0.727, 0.2549, 0.3744], ["Sn", 0.5332, 0.2536, 0.5624], ["La", 0.9437, 0.2871, 0.5537], ["O", 0.7008, 0.1386, 0.2467], ["O", 0.1925, 0.877, 0.7134], ["O", 0.3512, 0.2148, 0.5483], ["Sn", 0.3555, 0.679, 0.3692], ["O", 0.954, 0.4478, 0.9826], ["O", 0.6463, 0.0384, 0.0453], ["O", 0.1825, 0.0926, 0.7979], ["Sn", 0.2717, 0.1848, 0.3962], ["Sn", 0.4353, 0.5513, 0.6564], ["O", 0.696, 0.427, 0.3467], ["La", 0.4738, 0.0096, 0.1845], ["Sn", 0.0337, 0.432, 0.825], ["O", 0.7509, 0.3747, 0.1216], ["O", 0.0989, 0.0562, 0.0477], ["O", 0.9429, 0.1284, 0.6916], ["O", 0.3601, 0.0244, 0.0043], ["Sn", 0.9362, 0.3535, 0.141], ["La", 0.9803, 0.1393, 0.8897], ["O", 0.2742, 0.007, 0.4723], ["O", 0.5908, 0.5373, 0.0551], ["Sn", 0.6957, 0.2137, 0.077], ["La", 0.0946, 0.0212, 0.6064], ["La", 0.2695, 0.2916, 0.7208], ["O", 0.8739, 0.9342, 0.1395], ["O", 0.9675, 0.6876, 0.3511], ["O", 0.7099, 0.6492, 0.2458], ["La", 0.7475, 0.0102, 0.6287], ["La", 0.8064, 0.5806, 0.0265], ["O", 0.506, 0.7342, 0.4515], ["La", 0.5331, 0.0956, 0.8621], ["O", 0.4221, 0.9249, 0.7987], ["O", 0.9183, 0.4795, 0.4838], ["La", 0.1144, 0.574, 0.5357], ["O", 0.1086, 0.1893, 0.4653], ["O", 0.112, 0.3294, 0.1623], ["O", 0.5902, 0.5696, 0.7428], ["O", 0.1109, 0.3998, 0.655], ["Sn", 0.7633, 0.9233, 0.0025], ["Sn", 0.2073, 0.9046, 0.3465], ["O", 0.9288, 0.9241, 0.9142], ["O", 0.486, 0.3827, 0.6536], ["O", 0.5834, 0.8326, 0.2129], ["O", 0.2786, 0.0881, 0.2534], ["O", 0.3949, 0.7027, 0.7164], ["Sn", 0.8271, 0.5525, 0.3511], ["O", 0.513, 0.2286, 0.1138], ["O", 0.9368, 0.5191, 0.2109], ["Sn", 0.553, 0.6892, 0.1188], ["La", 0.5126, 0.4047, 0.9093], ["O", 0.881, 0.1955, 0.0711], ["O", 0.6952, 0.7617, 0.0095], ["O", 0.7007, 0.9585, 0.8391], ["O", 0.9668, 0.6804, 0.6028], ["O", 0.6576, 0.2624, 0.9088], ["O", 0.1225, 0.2995, 0.8893], ["O", 0.3381, 0.5529, 0.5116], ["O", 0.3408, 0.4796, 0.7999], ["O", 0.1772, 0.5852, 0.0917], ["Sn", 0.9152, 0.7966, 0.477], ["O", 0.1, 0.5943, 0.7966], ["La", 0.9917, 0.7659, 0.7892], ["La", 0.5903, 0.7657, 0.8108], ["O", 0.3182, 0.3441, 0.312], ["La", 0.2756, 0.6427, 0.9071], ["O", 0.5412, 0.2353, 0.3882], ["La", 0.2649, 0.2056, 0.0505], ["O", 0.816, 0.1238, 0.4596], ["O", 0.557, 0.1081, 0.653], ["O", 0.0386, 0.9298, 0.4076], ["Sn", 0.2383, 0.4548, 0.1953], ["O", 0.359, 0.848, 0.2835], ["O", 0.191, 0.5762, 0.3174], ["Sn", 0.0353, 0.8916, 0.0618], ["O", 0.8856, 0.3894, 0.741], ["O", 0.1604, 0.829, 0.9494], ["O", 0.9158, 0.8916, 0.6219], ["O", 0.3912, 0.2423, 0.8769], ["O", 0.1266, 0.8323, 0.2054], ["O", 0.9004, 0.2841, 0.3084], ["O", 0.3531, 0.4129, 0.0712], ["La", 0.7804, 0.5324, 0.6588], ["O", 0.2297, 0.7612, 0.4626], ["O", 0.4326, 0.5966, 0.2397], ["La", 0.5235, 0.397, 0.2275], ["O", 0.7593, 0.6639, 0.4741], ["O", 0.7144, 0.3001, 0.5508], ["Sn", 0.2632, 0.9547, 0.8643], ["O", 0.7857, 0.8877, 0.3972], ["O", 0.9679, 0.7228, 0.0688], ["Sn", 0.6591, 0.7654, 0.3616], ["O", 0.818, 0.6436, 0.8239]]}, "run_times": ["r²SCAN and HSE06 on the channel's crystal in our DFT code (8 atoms): 8 s on 16 vCPUs (Intel Xeon).", "melt, quench and vibrations of the glass with PET-MAD, 6 runs (99 atoms): 1,789 to 1,853 s each on 4 vCPUs (AMD EPYC).", "r²SCAN relaxation of the glass in our DFT code, 6 runs (99 atoms): 141 to 544 s each on 16 vCPUs (AMD EPYC).", "levels of the glass in our DFT code, once with HSE06 and twice with dielectric-dependent PBE0, 6 runs (99 atoms): 330 to 465 s each on 16 vCPUs (AMD EPYC).", "melt and quench of the insulator on the channel with PET-MAD, 10 runs (268 atoms): 688 to 6,165 s each on 16 vCPUs (AMD EPYC, Intel Xeon).", "r²SCAN relaxation of the stack in our DFT code, 10 runs (364 atoms): 269 to 639 s each on 16 vCPUs (AMD EPYC, Intel Xeon)."]}